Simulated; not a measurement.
{"step": "CH3OH* → CH2OH* + H*", "face": "NiAl(110)", "about": "Part of a network of reactions for the thermal atomic layer deposition of NiAl on itself. The slab was cut from the crystal at rev-vdW-DF2's lattice (a = 2.881 Å), and is 6.2 Å thick, with its lowest 50% of atoms held and Al and Ni outermost. In rev-vdW-DF2 it had the lowest surface energy of 8 endings of 5 low-index faces that aren't polar, each in its smallest cell, at chemical potentials midway between those of the film's equilibria with its two neighbouring solids. In rev-vdW-DF2's tests of this slab with Cl, CO and an adatom, a finer k-mesh than the energies' moved an energy of adsorption by up to 0.02 eV (1.2%), a wider cell (where the site was the same) by 0.01 eV (1.1%), and more held layers by 0.04 eV (2.9%), where the percentages are of those energies' mean size.", "method": "Plane-wave PAW DFT in our DFT code. rev-vdW-DF2 made the structures and vibrations, from starts that learned potentials proposed, and r²SCAN+rVV10, optB88-vdW and RPBE are single points on those structures. optB88-vdW is close kin to rev-vdW-DF2, so their agreement shows little, and RPBE has no dispersion, so it binds large fragments too weakly. A star marks what is adsorbed. Each fragment is alone in its cell on a clean face, where a film that grows is crowded and rough. Energies are electronic, with no zero-point energy unless they say so. The slab is Al32Ni32, with its lowest 32 atoms held, in a cell of 0.94 nm² by 22.5 Å, with a dipole correction. Its k-mesh is 2×2 shifted for structures and 3×3 for energies, which are extrapolated from a Gaussian smearing of 0.2 eV. Each energy had a search for lower electronic states. rev-vdW-DF2's also tested for a magnet, and the other methods have spin only where it found one. Wavenumbers are with the slab held still, so by the reduced mass the stretch of a bond to one of its atoms is too low, by up to about half where that atom is much the lighter. Reactants and products are each at their lowest found, and apart, from runs that aren't among those timed here. Free molecules and solids were relaxed in rev-vdW-DF2 too, in cells and meshes of their own, and each method has one cutoff for them and the slab. Atoms count as bonded within 1.22 times the sum of their covalent radii plus 0.1 Å, and hollows of different stacking aren't told apart.", "search": "The learned potential PET-MAD began 18 scans and 40 guesses with the bonds half made, and refined the lowest, which it also tried at 24 other places. Another learned potential climbed from 32 copies of the lowest tops. DFT tried 3 of the lowest paths, and a lower one may exist. Moves between sites and conformers are taken to be faster than the step. One calculator jumped between all these structures, which is the likely cause of any warning on its trajectory's energy.", "known_errors": ["Against 15 barriers of small molecules on Ru, Rh, Ir and NiAl, derived from measurements (three are those of functionals that match molecular beams, one of them RPBE), the mean absolute error was 0.41 eV (46% of the mean size) in rev-vdW-DF2, 0.50 (55%) in r²SCAN+rVV10, 0.35 (39%) in optB88-vdW and 0.16 (18%) in RPBE. On average rev-vdW-DF2 put the 7 from the gas 0.56 eV (77%) too low, the 5 splittings on the surface 0.29 eV (31%) too low and the 3 recombinations 0.28 eV (22%) too high. In rev-vdW-DF2, 29 differences between them of over 0.2 eV (0.87 on average) were 58% off, and 86% had the right sign. So rev-vdW-DF2 missed our pass mark (0.2 eV and 25%, with differences under 50% off and 85% right in sign). RPBE met it. Trends between faces are barely tested. No measured case had a halogen, a precursor or a large ligand, or was on Mo or a silicide.", "A random 162 steps were searched again on PET-MAD alone, about three times as hard and from another seed. In rev-vdW-DF2 its top was over 0.1 eV lower (about 14% of a typical barrier) in 24, and that much higher in 11. Only 10 of the lower ones were converged saddles that lead to the products, and those were at most 0.5 eV lower.", "As a test of the program alone, VASP made r²SCAN+rVV10 single points on the same structures for 1099 steps of smaller fragments without spin. Its barriers differed from our DFT code's by a mean 0.004 eV (0.6% of their mean size), and by at most 0.03."], "outcome": "The top is a saddle that was converged on DFT's forces, with a negative curvature along its mode. DFT relaxations from its two sides gave the structures before and after it. Those could stop at 0.05 eV/Å, so either may be a shelf and no true minimum.", "top_above_the_reactants_eV": {"rev-vdW-DF2": 1.38, "r²SCAN+rVV10": 1.33, "optB88-vdW": 1.49, "RPBE": 1.61, "range": "0.28 eV, 19% of their mean size (0.16 eV without RPBE)"}, "top_above_the_free_molecule_eV": {"rev-vdW-DF2": 0.67, "r²SCAN+rVV10": 0.52, "optB88-vdW": 0.74, "RPBE": 1.41, "range": "0.89 eV, 107% of their mean size (0.22 eV without RPBE)", "signs": "agree"}, "reaction_energy_eV": {"rev-vdW-DF2": 0.53, "r²SCAN+rVV10": 0.39, "optB88-vdW": 0.61, "RPBE": 0.79, "range": "0.40 eV, 69% of their mean size (0.22 eV without RPBE)", "signs": "agree"}, "rates": {"about": "By transition-state theory, at kT/h over the highest in free energy of the top and the two sides, with no tunnelling, diffusion or count of equivalent paths. Where two fragments meet, a constant is per site, and is to be multiplied by both coverages. The adsorbate's atoms vibrate harmonically on a rigid slab, with imaginary modes and those under 50 cm⁻¹ raised to that, which understates the entropy of what is loosely bound.", "°C": [200, 300, 400], "forward": {"rev-vdW-DF2_zero_point_change_to_the_top_eV": -0.16, "rev-vdW-DF2_prefactor_over_the_top_at_300_°C_per_s": "3.9e+11", "log10_rate_constant_per_s": {"rev-vdW-DF2": [-1.5, 0.8, 2.5], "r²SCAN+rVV10": [-0.9, 1.3, 2.8], "optB88-vdW": [-2.6, -0.1, 1.6], "RPBE": [-3.9, -1.2, 0.7], "range": [3.0, 2.5, 2.1], "range_without_RPBE": [1.7, 1.4, 1.2]}}, "backward": {"rev-vdW-DF2_zero_point_change_to_the_top_eV": 0.0, "rev-vdW-DF2_prefactor_over_the_top_at_300_°C_per_s": "7.1e+12", "log10_rate_constant_per_s": {"rev-vdW-DF2": [3.8, 5.4, 6.5], "r²SCAN+rVV10": [2.8, 4.5, 5.8], "optB88-vdW": [3.5, 5.1, 6.3], "RPBE": [4.0, 5.6, 6.7], "range": [1.2, 1.1, 0.9], "range_without_RPBE": [1.0, 0.9, 0.7]}}, "from_the_gas": {"about": "Of an ideal gas that is trapped at every collision, and then either leaves or takes this step, on 15 sites a nm².", "collisions_per_site_and_s_at_10_Pa": [14000.0, 13000.0, 12000.0], "log10_chance_per_collision": {"rev-vdW-DF2": [-10.4, -9.2, -8.4], "r²SCAN+rVV10": [-8.8, -7.9, -7.3], "optB88-vdW": [-11.1, -9.9, -8.9], "RPBE": [-18.3, -15.7, -13.9], "range": [9.5, 7.8, 6.6], "range_without_RPBE": [2.3, 2.0, 1.6]}}}, "in_rev-vdW-DF2": {"apart": {"CH3OH*": "O to 1 Al", "CH2OH*": "C to 1 Ni; O to 1 Al", "H*": "H to 1 Al and 2 Ni"}, "along_the_path": {"before": {"eV_against_the_top_on_the_structures_mesh": -1.37, "parting_C1–H3_Å": 1.1, "bonded": "O to 1 Al"}, "top": {"eV_against_the_top_on_the_structures_mesh": 0.0, "parting_C1–H3_Å": 1.5, "bonded": "C to 1 Ni; H to 1 Ni; O to 1 Al"}, "after": {"eV_against_the_top_on_the_structures_mesh": -0.7, "parting_C1–H3_Å": 2.52, "bonded": "C to 1 Al and 1 Ni; H to 1 Al and 2 Ni; O to 1 Al"}}, "at_the_top": {"bonds_to_the_slab_Å": {"C1–Ni(s)": [2.16], "H3–Ni(s)": [1.56], "O5–Al(s)": [2.03]}, "own_bonds_Å": {"C1–H2": 1.1, "C1–H4": 1.09, "C1–O5": 1.48, "O5–H6": 0.98}, "bader_charge_e": -0.41, "bader_charges_e": {"C1": 0.21, "H2": 0.05, "H3": -0.1, "H4": 0.05, "O5": -1.19, "H6": 0.57}, "work_function_eV": {"clean": 4.89, "with_it": 4.14}, "d_band_centre_of_the_bonded_atoms_when_clean_eV": -1.53, "largest_move_of_a_slab_atom_Å": 0.2, "wavenumbers_cm-1": "1033i 108 155 161 271 393 447 690 762 846 1047 1159 1220 1408 1649 2975 3044 3537", "structure_Å": "C1 0.00 0.00 2.08; H2 0.25 -0.76 2.83; H3 0.09 -1.05 1.00; H4 0.46 0.95 2.36; O5 -1.47 0.12 2.03; H6 -1.76 0.99 2.39; Ni(s) 0.65 0.01 0.01; Al(s) -1.96 0.04 0.06"}}, "notes": ["No barrier was sought between the gas and its adsorbed state."], "run_times": ["a search for a fragment's poses with the learned potential PET-MAD (70 atoms): 117 s on 16 vCPUs (AMD EPYC).", "a search for a step's saddles with the learned potential PET-MAD (70 atoms): 869 s on 16 vCPUs (AMD EPYC).", "rev-vdW-DF2 search for a saddle and its ends in our DFT code, with the learned potential PET-MAD choosing the steps (70 atoms): 727 s on 16 vCPUs (AMD EPYC).", "rev-vdW-DF2 relaxation of a slab in our DFT code (64 atoms): 23 s on 16 vCPUs (AMD EPYC).", "rev-vdW-DF2 single point on a slab in our DFT code, with a search for lower electronic states, 3 runs (64 to 70 atoms): 11 to 174 s each on 16 vCPUs (AMD EPYC).", "r²SCAN+rVV10 single point on a slab in our DFT code, with a search for lower electronic states, 2 runs (64 to 70 atoms): 71 to 96 s each on 16 vCPUs (AMD EPYC).", "optB88-vdW single point on a slab in our DFT code, with a search for lower electronic states, 2 runs (64 to 70 atoms): 18 to 53 s each on 16 vCPUs (AMD EPYC, Intel Xeon).", "RPBE single point on a slab in our DFT code, with a search for lower electronic states, 2 runs (64 to 70 atoms): 17 to 29 s each on 16 vCPUs (AMD EPYC).", "searches for saddles and their ends with a learned potential, and not DFT (70 atoms): 31 s on one shared H100.", "rev-vdW-DF2 force constants of an adsorbate by finite differences in our DFT code (70 atoms): 370 s on 16 vCPUs (AMD EPYC)."]}